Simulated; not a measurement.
{"material": "amorphous W₇₆Zr₂₄", "nominal_atomic_percent": {"W": 76.0, "Zr": 24.0}, "how_its_cells_were_made": "The learned potential PET-MAD-S 1.6 cooled 6 melts of about 100 atoms (starting temperature 2800 to 3300 K) at 24 to 230 K/ps, with its pressure corrected to DFT's, to 45% of their starting temperature, and then to 300 K in a few ps. VASP, in r²SCAN at one k-point, without spin, then relaxed each glass's atoms and volume at 0 K. So fast a quench leaves more disorder than a real glass has, and the composition may really crystallise or unmix.", "cell": "Number 1 of 6. One cell's values scatter about the glass's.", "atoms_in_the_cell": {"W": 76, "Zr": 24}, "structure": {"method": "A learned potential's quench, relaxed in r²SCAN by VASP.", "cubic_cell_side_angstrom": 12.149, "positions_angstrom": {"W": [[7.45, 4.47, 0.81], [0.65, 9.13, 10.73], [10.04, 6.8, 7.62], [2.56, 5.59, 1.48], [8.77, 11.11, 8.87], [1.05, 9.59, 7.97], [5.1, 5.49, 0.38], [4.1, 0.81, 7.86], [7.75, 2.06, 4.87], [2.64, 4.48, 10.78], [3.08, 7.64, 7.11], [10.73, 9.13, 8.6], [6.5, 12.11, 6.52], [5.53, 7.85, 7.92], [6.89, 6.03, 2.8], [0.28, 11.39, 12.04], [0.44, 6.45, 12.02], [1.77, 8.17, 1.89], [9.99, 2.27, 9.08], [1.04, 1.34, 1.55], [8.29, 10.74, 1.54], [1.05, 6.94, 9.35], [5.58, 10.27, 1.06], [6.2, 3.13, 2.65], [6.77, 4.64, 5.08], [4.26, 6.04, 9.39], [3.16, 0.12, 0.47], [1.59, 2.38, 8.63], [4.55, 5.18, 6.56], [10.18, 1.51, 4.57], [11.21, 2.81, 2.45], [11.19, 10.46, 3.77], [6.78, 9.06, 3.3], [0.49, 7.32, 6.72], [11.6, 1.83, 7.05], [8.18, 2.78, 11.13], [1.25, 1.79, 11.11], [1.31, 10.83, 2.27], [0.02, 4.37, 10.17], [0.07, 8.05, 3.77], [7.23, 10.54, 11.16], [5.4, 8.31, 11.02], [3.9, 10.23, 3.06], [3.73, 12.0, 5.3], [4.35, 4.67, 3.48], [2.08, 5.13, 7.78], [1.49, 0.01, 7.05], [9.03, 0.79, 7.01], [3.01, 9.74, 0.11], [6.72, 5.84, 10.19], [9.19, 4.45, 3.48], [10.87, 2.14, 11.89], [11.75, 4.56, 7.61], [3.69, 10.39, 7.46], [4.73, 11.19, 10.62], [3.44, 3.01, 0.77], [5.59, 3.64, 10.73], [1.82, 3.58, 3.06], [10.85, 6.05, 5.06], [10.48, 7.32, 10.69], [12.01, 5.71, 2.59], [5.6, 7.13, 5.11], [3.29, 8.82, 9.54], [8.36, 6.8, 5.2], [9.11, 0.28, 11.41], [7.37, 6.05, 7.48], [10.71, 12.07, 1.75], [0.65, 3.88, 0.55], [9.93, 9.92, 11.19], [4.18, 3.36, 8.41], [5.34, 9.75, 5.44], [3.82, 1.72, 10.48], [10.57, 8.75, 5.72], [11.11, 11.22, 6.45], [2.95, 7.21, 11.58], [6.14, 10.34, 8.59]], "Zr": [[9.31, 4.91, 9.59], [3.63, 1.33, 2.97], [6.97, 3.2, 7.87], [9.34, 3.97, 6.46], [11.42, 11.99, 9.36], [8.08, 8.2, 9.52], [7.66, 7.83, 0.47], [2.49, 2.88, 5.93], [8.65, 11.2, 4.44], [11.17, 8.81, 1.17], [7.97, 9.25, 6.67], [1.86, 9.72, 5.12], [0.71, 0.75, 4.36], [6.72, 0.91, 9.47], [5.14, 2.37, 5.39], [8.6, 1.77, 1.95], [10.03, 5.14, 0.57], [6.1, 1.1, 0.34], [6.19, 0.03, 3.36], [9.38, 7.66, 2.94], [12.01, 3.76, 4.96], [2.3, 6.22, 4.58], [4.58, 7.62, 2.09], [2.17, 11.57, 9.8]]}}, "density": {"method": "The volume that VASP's r²SCAN gave after the learned potential's quench.", "known_error": "Against 31 measured amorphous metals it was 3% high on average, and its root-mean-square error in a change was 9%.", "g_per_cm3": 15.0}, "resistivity": {"method": "Calculated by the Kubo–Greenwood formula, in r²SCAN without spin, by our plane-wave PAW DFT code, at 500 eV on a shifted 3×3×3 mesh. The formula's delta function is broadened to a half-width of 0.1 eV at 1/e of its height. The conductivity is averaged over the axes. The structure is VASP's relaxed one, with no thermal motion, so the temperature enters only by the Fermi function. Spin–orbit coupling, localisation beyond the cell, and a real sample's impurities, voids and surfaces are left out.", "known_error": "It narrowly missed our bar on 93 measured amorphous metals with under 40% of Mn, Fe and Co. It was about 10% low on average, and the root-mean-square error of the logarithm was 26% (32% among films), against 53% for one constant. By a split made afterwards, the 71 that are based on transition metals give 21% against 28%, with 83% of clearly different pairs in the right order, where our bar is 85%. All ten that measure over 300 µΩ cm came out at 0.4 to 0.7 of that. Only one of the 93 held nitrogen, and none was a boride or phosphide of an early transition metal.", "cautions": ["Some of these results are doubtful; see the notes after them."], "at_300_k_microohm_cm": 147.0, "at_other_broadenings_microohm_cm": {"0.05 eV": 159.0, "0.2 eV": 143.0, "0.4 eV": 139.0}, "notes_on_the_results": {"cautions": ["In this cell, the program found no broadening at which the conductivity is level at 300 K.", "Among the checked alloys that were calculated at 100 to 200 µΩ cm, one constant did as well as this method (22%), so a small difference from another such alloy may not be real."]}}, "density_of_states": {"method": "Our sums over the same levels, in r²SCAN without spin, by our plane-wave PAW DFT code, each broadened by exp(−x²/s²) with s = 0.15 eV, and counting both spins.", "known_error": "It wasn't checked against measurements. A measured Sommerfeld coefficient is larger than the bare one, by the electrons' coupling to vibrations and spins.", "at_the_fermi_level_per_ev_and_atom": 0.76}, "run_times": ["r²SCAN ground state and Kubo–Greenwood sums in our DFT code (100 atoms): 350 s on 16 vCPUs (AMD EPYC)."]}